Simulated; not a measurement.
{"formula": "Nb2Pd9Al", "space_group": "P4/mmm", "property": "electric field gradients and quadrupole couplings", "method": {"name": "r²SCAN", "program": "our DFT code", "known_error": "In our tests on 74 crystals, none a known magnet or with a U, 83 quadrupole couplings lay typically 10% from the measured ones, but small ones can be far off, and in four salts with nearly degenerate d orbitals Fe's Mössbauer splittings were mostly 1.6 to 3 times too large."}, "notes": ["The gradients are for atoms at rest. Vzz is the tensor's principal value of largest size. A coupling is the size of eQVzz/h, for the isotope's tabulated quadrupole moment Q (Stone, IAEA, INDC(NDS)-0833, 2021). A site's number counts its element's sites in the structure's order.", "The gradients are those of the magnetic state, whose order, uneven filling of the orbitals or slight distortion can give a site a gradient or an asymmetry that the structure's symmetry forbids. Where it makes a site's atoms differ, the largest is given. An NQR line leaves out the hyperfine field of that order, which would split it."], "caution": "Some of these results are doubtful; see the notes after them.", "values": {"sites": {"Nb": {"Vzz_1e21_V_per_m2": 1.68, "asymmetry": 0.0, "isotope": "93Nb", "quadrupole_coupling_size_MHz": 13.0, "highest_NQR_line_MHz": 2.17}, "Pd1": {"Vzz_1e21_V_per_m2": -6.67, "asymmetry": 0.0, "isotope": "105Pd", "quadrupole_coupling_size_MHz": 106, "highest_NQR_line_MHz": 31.9}, "Pd2": {"Vzz_1e21_V_per_m2": -7.14, "asymmetry": 0.12, "isotope": "105Pd", "quadrupole_coupling_size_MHz": 114, "highest_NQR_line_MHz": 34.1}, "Pd3": {"Vzz_1e21_V_per_m2": -7.45, "asymmetry": 0.0, "isotope": "105Pd", "quadrupole_coupling_size_MHz": 119, "highest_NQR_line_MHz": 35.7}, "Pd4": {"Vzz_1e21_V_per_m2": -8.22, "asymmetry": 0.22, "isotope": "105Pd", "quadrupole_coupling_size_MHz": 131, "highest_NQR_line_MHz": 39.0}, "Al": {"Vzz_1e21_V_per_m2": 0.05, "asymmetry": 0.0, "Vzz_axis": "along c", "isotope": "27Al", "quadrupole_coupling_size_MHz": 0.179, "highest_NQR_line_MHz": 0.054}}}, "structure": {"cell": {"a": 3.916, "c": 11.773}, "sites": [["Nb", "2g", 0, 0, 0.3272], ["Pd", "1c", 0.5, 0.5, 0], ["Pd", "2e", 0, 0.5, 0.5], ["Pd", "2h", 0.5, 0.5, 0.3338], ["Pd", "4i", 0, 0.5, 0.1664], ["Al", "1a", 0, 0, 0]], "relaxed_in": "r²SCAN", "starting_structure": "a calculated one from the Alexandria database"}, "ground_state": {"method": "r²SCAN", "program": "our DFT code", "energy_above_hull_meV_per_atom": 45, "magnetic_order": "ferromagnetic", "kind_of_order_is_decided_in_this_method": false}, "notes_on_the_results": {"notes": ["At Al, a coarser mesh of k-points changes the gradient by 37%.", "By Löwdin's projections, Al's p orbital along the axis of Vzz holds 0.74 electrons, and the two across it 0.70 each on average. These counts move charge from anions to cations, so they compare only between sites with like neighbours, and to about 0.03 electron. In our tests an imbalance of under 0.2 electron followed the gradient poorly.", "The gradient at Pd1, Pd2, Pd3 and Pd4 is what is left of large parts that cancel. In our repeats of gradients over 0.3 × 10²¹ V/m² that passed our other checks, our DFT code's and VASP's sizes differed by over a quarter at 3 of 36 sites of Pd and 12 of 55 of Pt.", "At Nb, Pd1, Pd2, Pd3 and Pd4, a coarser mesh of k-points may change the gradient by up to a quarter, or by 0.04 × 10²¹ V/m² where it is small.", "The remaining notes are on the crystal's structure and ground state.", "The magnetic order is undecided, since the lowest states are too close to rank with confidence. DFT often gives a metal weak moments that the real one lacks, so this one's may not be real."]}, "run_times": {"this_property": ["Our DFT code, r²SCAN single point with electric field gradients, 2 runs (12 atoms, spin-polarised): 28 s (1,024 k-points) and 30 s (486 k-points) on 16 vCPUs.", "Our DFT code, r²SCAN single point (12 atoms, 486 k-points, spin-polarised): 30 s on 16 vCPUs (AMD EPYC).", "Together these used 23 vCPU-minutes."]}}